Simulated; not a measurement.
{"formula": "La3LuCu2O8", "space_group": "P4mm", "property": "magnetic ground state among collinear orders", "method": {"name": "r²SCAN+U (U = 3 eV on Cu)", "program": "dft", "known_error": "It can choose the wrong order, or give one to a crystal that really has none, and on three antiferromagnets of divalent Cu in our tests, r²SCAN with a U made the strongest coupling 1.3 to 1.9 times the measured one. Its competing phases and elements may have used any of our builds. Put on one zero, their energies agreed within 0.13 meV per atom in nine of ten, but about one magnetic run in fifty ended in another state."}, "notes": ["The moments are spins alone, and a site's is that within a sphere whose radius is about 0.4 of its atom's shortest bond.", "A label such as Cu1 counts that element's sites, in the structure's order.", "In our tests on ten oxides and oxychlorides of divalent Cu, the gap in r²SCAN with a U missed measured ones by 0.4 eV on average, and was from 1.0 too narrow to 0.4 too wide."], "caution": "Some of these results are doubtful; see the notes after them.", "structure": {"cell": {"a": 3.946, "c": 12.315}, "sites": [["La", "1a", 0, 0, 0], ["La", "1a", 0, 0, 0.3051], ["La", "1b", 0.5, 0.5, 0.5159], ["Lu", "1b", 0.5, 0.5, 0.8068], ["Cu", "1a", 0, 0, 0.6723], ["Cu", "1b", 0.5, 0.5, 0.1521], ["O", "2c", 0.5, 0, 0.1515], ["O", "2c", 0.5, 0, 0.4098], ["O", "2c", 0.5, 0, 0.6684], ["O", "2c", 0.5, 0, 0.8938]], "relaxed_in": "r²SCAN+U (U = 3 eV on Cu)", "starting_structure": "a guess, made by putting other elements into another crystal's structure, and relaxing or resizing it with learned potentials"}, "values": {"magnetic_order": "antiferromagnetic", "kind_of_order_is_decided_in_this_method": true, "net_moment_μB_per_formula_unit": 0.0, "site_moments_μB": {"Cu1": [0.57, -0.57], "Cu2": [0.55, -0.55]}, "list_of_orders": [{"order": "the ground state's order (spins opposed in all of the Cu1–Cu1 pairs at 3.95 Å, all of the Cu2–Cu2 pairs at 3.95 Å, half of the Cu1–Cu2 pairs at 6.53 Å and half at 7.00 Å)", "energy_meV_per_magnetic_atom": -150}, {"order": "spins opposed in none of the Cu1–Cu1 pairs at 3.95 Å, all of the Cu2–Cu2 pairs at 3.95 Å, half of the Cu1–Cu2 pairs at 6.53 Å and half at 7.00 Å", "energy_meV_per_magnetic_atom": -69}, {"order": "spins opposed in half of the Cu1–Cu1 pairs at 3.95 Å, half of the Cu2–Cu2 pairs at 3.95 Å, half of the Cu1–Cu2 pairs at 6.53 Å and half at 7.00 Å", "energy_meV_per_magnetic_atom": -52}, {"order": "parallel spins (0.5 μB on only half of the Cu)", "energy_meV_per_magnetic_atom": 0}]}, "ground_state": {"method": "r²SCAN+U", "program": "dft", "energy_above_hull_meV_per_atom": 37}, "notes_on_the_results": {"notes": ["By their coarse meshes of k-points, the list's energies can be several meV off.", "Spins are opposed in all of the Cu1–Cu1 pairs at 3.95 Å and in all of the Cu2–Cu2 pairs at 3.95 Å. The spins form alternating (110) layers, 2.8 Å apart. The pairs that O bridges at over 140° are Cu–O–Cu at 3.95 Å (177 to 180°), all opposed.", "This is the lowest state found from eight collinear starts. The list's distances and energies, per Cu, are from rougher runs with fewer k-points, on the structure relaxed from parallel spins. With the two compared states relaxed and with the full k-points, this state lies 156 meV per Cu below the state that parallel spins led to. The list leaves out further states, from 0.0 up. In the list, the states at −69, −52 and 0 are metals.", "The electrons with a U may settle in several states, and this is the lowest that a search found in this cell."]}}